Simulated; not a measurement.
{"material": "amorphous Ga₀.₆Hf₀.₄O₁.₀₃N₀.₄₄ on SiGe₃", "family": "amorphous insulators on silicon, germanium and other cubic channels", "design": {"channel": "SiGe3", "host": "Ga", "guest": "Hf", "share": 0.4, "nitrogen": 0.3}, "what": "one periodic stack of amorphous Ga₀.₆Hf₀.₄O₁.₀₃N₀.₄₄ and SiGe₃(001), with two interfaces", "formula": "Ga33Hf22Ge64N29O66Si24", "method": "A stack is periodic, with two abrupt interfaces on SiGe₃(001), and has no native oxide, interlayer, hydrogen or fixed charge. The insulator has just enough extra anions to take the electrons of the faces' cut bonds. The channel is an unstrained, ordered cell of eight atoms, and not a random alloy. The insulator was melted and quenched between the faces by the learned potential PET-MAD, with every mass set to 25 u, under restraints that keep the channel whole, its back bonds free of anions, the anions apart and the film unpolarised. Then r²SCAN relaxed it for up to about eight steps at one k-point, with the channel's inner planes held, and lined up the two sides by the potentials at their atoms. The insulator's edges are medians over 6 cells of the glass alone, which PET-MAD quenched and r²SCAN relaxed. They are from PBE0 with 1/ε∞ of exact exchange, in one snapshot of PET-MAD's zero-point and 300 K vibrations. The channel's edges are HSE06's at r²SCAN's lattice, with the valence edge raised as spin–orbit coupling raises r²SCAN's. The code is our DFT code, but for the channel's lattice and spin–orbit shift and the glass's ε∞, which are VASP's.", "check_against_measurements": {"summary": "This method failed its check, against internal photoemission from one group on 12 channels and photoemission from seven groups on silicon. Between channels, a change in the insulator's conduction edge over the channel's valence edge was 0.68 eV off (root mean square), where 0.5 was allowed and predicting no change gives 0.70. A change of insulator was 0.69 eV off for electrons, against 0.64, and 0.87 for holes, against 0.92. Without silica, both were about twice as far off as predicting no change. Against internal photoemission, the conduction edges of insulators other than silica lay 0.5 eV too low on silicon, on average, and 0.5 eV too high on germanium. Barriers for holes were 0.7 eV too high on average, and Al₂O₃'s and HfO₂'s on silicon 0.9 to 2.3 eV too high. Nine of the alloy channels weren't compared, SiGe among them. The channel's gap, which the barrier for electrons subtracts, is unchecked, as are the density, the permittivity and the bonds.", "properties": {}}, "caveats": ["The potential feels no long-range field, and it sets where the ions near the interface end up, and so the interface's dipole. Melting eight pairs again in r²SCAN moved their mean barriers by up to 0.7 eV, and the standard errors leave that out.", "A stack has a gap if r²SCAN gives it over 0.3 eV at its one k-point. The others are averaged in, and the mean is unsound if they are the majority.", "By our own rule, a cell is partly crystallised if its cations' strongest Bragg peak is over half a perfect crystal's. Glassy ones have 0.15 to 0.4 of it, and some lie between.", "The hybrid's gaps of these glasses can miss those of real films by about 2 eV either way. Silica's is 9.9 eV against a measured 8.9 (Afanas'ev and Stesmans, 2000)."], "this_stack": {"electron_barrier_ev": 0.872, "hole_barrier_ev": 2.455, "r2scan_gap_at_one_k_point_ev": 1.121}, "mean_of_all_stacks": {"electron_barrier_ev": 0.94, "hole_barrier_ev": 2.383, "percent_with_a_gap": 70.0}, "partly_crystallised": false, "strongest_bragg_peak_of_the_cations": 0.254, "mean_atom_of_the_channel_faces": {"bonds_to_insulator_anions": 2.0, "bonds_to_insulator_cations": 0.312, "bonds_along_the_face": 0.0, "share_with_under_four_bonds": 0.0}, "largest_force_left_ev_angstrom": 0.055, "quench_ps": 14.1, "structure_from_learned_potential": {"lattice_angstrom": [[11.229, 0.0, 0.0], [0.0, 11.229, 0.0], [0.0, 0.0, 31.577]], "sites_fractional": [["Ge", 0.9534, 0.9875, 0.4501], ["Ge", 0.2784, 0.2692, 0.4434], ["Ge", 0.9969, 0.4785, 0.4564], ["Ge", 0.2513, 0.7745, 0.4424], ["Ge", 0.481, 0.9657, 0.4335], ["Ge", 0.7619, 0.2876, 0.4387], ["Ge", 0.5054, 0.4882, 0.4416], ["Ge", 0.7623, 0.7898, 0.4478], ["Ge", 0.3691, 0.1203, 0.3972], ["Ge", 0.3635, 0.6194, 0.4026], ["Ge", 0.8789, 0.1374, 0.4007], ["Ge", 0.8881, 0.6343, 0.4066], ["Si", 0.1285, 0.3799, 0.4029], ["Si", 0.1064, 0.8848, 0.4006], ["Si", 0.6298, 0.3872, 0.3915], ["Si", 0.6319, 0.8704, 0.394], ["Si", 0.2402, 0.9972, 0.3561], ["Si", 0.2456, 0.4972, 0.3565], ["Si", 0.754, 0.005, 0.3562], ["Si", 0.7614, 0.5126, 0.3562], ["Ge", 0.0092, 0.2557, 0.3566], ["Ge", 0.0029, 0.7498, 0.3559], ["Ge", 0.5013, 0.249, 0.3549], ["Ge", 0.4967, 0.7432, 0.3562], ["Ge", 0.1264, 0.1236, 0.3112], ["Ge", 0.3736, 0.3764, 0.3112], ["Ge", 0.1264, 0.6236, 0.3112], ["Ge", 0.3736, 0.8764, 0.3112], ["Ge", 0.6264, 0.1236, 0.3112], ["Ge", 0.8736, 0.3764, 0.3112], ["Ge", 0.6264, 0.6236, 0.3112], ["Ge", 0.8736, 0.8764, 0.3112], ["Ge", 0.0014, 0.9986, 0.2657], ["Ge", 0.2486, 0.2514, 0.2657], ["Ge", 0.0014, 0.4986, 0.2657], ["Ge", 0.2486, 0.7514, 0.2657], ["Ge", 0.5014, 0.9986, 0.2657], ["Ge", 0.7486, 0.2514, 0.2657], ["Ge", 0.5014, 0.4986, 0.2657], ["Ge", 0.7486, 0.7514, 0.2657], ["Ge", 0.3736, 0.1236, 0.2213], ["Ge", 0.3736, 0.6236, 0.2213], ["Ge", 0.8736, 0.1236, 0.2213], ["Ge", 0.8736, 0.6236, 0.2213], ["Si", 0.1264, 0.3764, 0.2213], ["Si", 0.1264, 0.8764, 0.2213], ["Si", 0.6264, 0.3764, 0.2213], ["Si", 0.6264, 0.8764, 0.2213], ["Si", 0.2486, 0.9986, 0.1778], ["Si", 0.2486, 0.4986, 0.1778], ["Si", 0.7486, 0.9986, 0.1778], ["Si", 0.7486, 0.4986, 0.1778], ["Ge", 0.0014, 0.2514, 0.1778], ["Ge", 0.0014, 0.7514, 0.1778], ["Ge", 0.5014, 0.2514, 0.1778], ["Ge", 0.5014, 0.7514, 0.1778], ["Ge", 0.1264, 0.1236, 0.1334], ["Ge", 0.3736, 0.3764, 0.1334], ["Ge", 0.1264, 0.6236, 0.1334], ["Ge", 0.3736, 0.8764, 0.1334], ["Ge", 0.6264, 0.1236, 0.1334], ["Ge", 0.8736, 0.3764, 0.1334], ["Ge", 0.6264, 0.6236, 0.1334], ["Ge", 0.8736, 0.8764, 0.1334], ["Ge", 0.0034, 0.9987, 0.0872], ["Ge", 0.2513, 0.2471, 0.0879], ["Ge", 0.0023, 0.5002, 0.0866], ["Ge", 0.2498, 0.7498, 0.0859], ["Ge", 0.5038, 0.9993, 0.0863], ["Ge", 0.7463, 0.2524, 0.0863], ["Ge", 0.5025, 0.4997, 0.0863], ["Ge", 0.7486, 0.7493, 0.0859], ["Ge", 0.374, 0.1224, 0.0418], ["Ge", 0.3756, 0.6214, 0.041], ["Ge", 0.871, 0.1201, 0.0434], ["Ge", 0.8724, 0.6197, 0.0402], ["Si", 0.1364, 0.3787, 0.0446], ["Si", 0.1338, 0.884, 0.0416], ["Si", 0.6254, 0.378, 0.0402], ["Si", 0.6308, 0.8795, 0.041], ["Si", 0.268, 0.9908, 0.9953], ["Si", 0.2757, 0.4738, 0.9978], ["Si", 0.7735, 0.9805, 0.9971], ["Si", 0.7576, 0.486, 0.9947], ["Ge", 0.9972, 0.2599, 0.0041], ["Ge", 0.9893, 0.7705, 0.0007], ["Ge", 0.4816, 0.2653, 0.9964], ["Ge", 0.4821, 0.7735, 0.9982], ["Hf", 0.1216, 0.5991, 0.9103], ["Ga", 0.2538, 0.2087, 0.6324], ["Ga", 0.1232, 0.3288, 0.5277], ["O", 0.2463, 0.7337, 0.8998], ["Ga", 0.3742, 0.9798, 0.6411], ["N", 0.5204, 0.2159, 0.9397], ["O", 0.9017, 0.1541, 0.6178], ["O", 0.8561, 0.3755, 0.9836], ["Hf", 0.464, 0.6619, 0.7867], ["O", 0.9397, 0.9166, 0.6564], ["Hf", 0.7919, 0.5878, 0.7797], ["N", 0.8791, 0.8822, 0.9809], ["Hf", 0.6114, 0.0894, 0.6916], ["O", 0.6662, 0.9125, 0.7043], ["O", 0.9379, 0.6442, 0.6179], ["N", 0.2566, 0.8636, 0.6448], ["O", 0.2322, 0.1304, 0.7483], ["Hf", 0.6171, 0.6398, 0.9037], ["O", 0.1225, 0.6759, 0.7629], ["Ga", 0.3133, 0.384, 0.7535], ["O", 0.1737, 0.4669, 0.8694], ["O", 0.9907, 0.2633, 0.715], ["N", 0.3953, 0.1278, 0.6118], ["N", 0.8032, 0.4324, 0.6522], ["O", 0.0752, 0.7844, 0.6932], ["Hf", 0.6744, 0.1196, 0.8086], ["N", 0.6942, 0.2217, 0.4879], ["O", 0.3975, 0.85, 0.7967], ["O", 0.2261, 0.3223, 0.6745], ["Ga", 0.9646, 0.6695, 0.6771], ["O", 0.5235, 0.4699, 0.8891], ["O", 0.9721, 0.2401, 0.5357], ["O", 0.9085, 0.9469, 0.8805], ["Ga", 0.8017, 0.7678, 0.5436], ["Ga", 0.6281, 0.422, 0.6547], ["O", 0.5674, 0.8167, 0.5471], ["N", 0.031, 0.2407, 0.9468], ["O", 0.5263, 0.4911, 0.7923], ["O", 0.6232, 0.064, 0.554], ["O", 0.6836, 0.0396, 0.6325], ["Hf", 0.3155, 0.146, 0.5445], ["Hf", 0.2651, 0.8142, 0.8425], ["O", 0.9507, 0.4982, 0.9115], ["Ga", 0.6264, 0.9269, 0.5868], ["O", 0.4958, 0.0484, 0.7914], ["O", 0.2231, 0.8807, 0.7411], ["O", 0.2191, 0.0613, 0.9537], ["Hf", 0.3527, 0.0065, 0.7528], ["O", 0.9649, 0.7506, 0.5335], ["N", 0.8024, 0.9415, 0.4719], ["O", 0.7222, 0.0404, 0.9546], ["Hf", 0.1024, 0.8662, 0.5375], ["N", 0.2296, 0.2299, 0.4952], ["O", 0.5088, 0.8731, 0.6248], ["Hf", 0.5304, 0.9122, 0.8365], ["O", 0.2221, 0.7677, 0.499], ["Ga", 0.9121, 0.3499, 0.9285], ["O", 0.0279, 0.6408, 0.8534], ["N", 0.7851, 0.7393, 0.8905], ["Hf", 0.5437, 0.6674, 0.5972], ["Ga", 0.2736, 0.7212, 0.6136], ["Ga", 0.1347, 0.196, 0.7094], ["N", 0.3182, 0.2455, 0.8876], ["Hf", 0.1234, 0.5444, 0.8074], ["N", 0.5122, 0.7338, 0.9414], ["O", 0.2964, 0.966, 0.5406], ["Ga", 0.741, 0.5349, 0.4985], ["N", 0.2912, 0.6027, 0.6564], ["Ga", 0.6139, 0.4385, 0.8413], ["Ga", 0.0318, 0.1461, 0.581], ["N", 0.4479, 0.0024, 0.6967], ["O", 0.8463, 0.4935, 0.5509], ["Hf", 0.4039, 0.837, 0.5206], ["Ga", 0.2105, 0.3118, 0.8457], ["Ga", 0.6823, 0.0513, 0.4967], ["O", 0.2951, 0.6491, 0.8167], ["O", 0.8829, 0.7546, 0.798], ["O", 0.8483, 0.1404, 0.8214], ["O", 0.3364, 0.5458, 0.7388], ["O", 0.0506, 0.9831, 0.4938], ["Ga", 0.8469, 0.9939, 0.6218], ["Ga", 0.4358, 0.5805, 0.6881], ["Hf", 0.5912, 0.3519, 0.7521], ["Ga", 0.5517, 0.317, 0.5], ["N", 0.5912, 0.0819, 0.8684], ["O", 0.7243, 0.2869, 0.574], ["Ga", 0.1702, 0.4768, 0.6534], ["Hf", 0.0371, 0.5858, 0.5627], ["O", 0.3837, 0.7038, 0.5683], ["Ga", 0.3768, 0.8293, 0.9246], ["Ga", 0.101, 0.9309, 0.6499], ["O", 0.4666, 0.2537, 0.544], ["Ga", 0.5257, 0.8326, 0.6868], ["N", 0.0782, 0.4836, 0.5072], ["O", 0.7547, 0.4403, 0.7443], ["O", 0.4323, 0.2841, 0.7423], ["N", 0.3623, 0.8812, 0.9804], ["O", 0.534, 0.724, 0.8471], ["Ga", 0.8288, 0.3177, 0.5284], ["Hf", 0.9282, 0.4224, 0.7174], ["Ga", 0.663, 0.1503, 0.9183], ["O", 0.7898, 0.9056, 0.5755], ["Hf", 0.7714, 0.8423, 0.7492], ["O", 0.558, 0.4936, 0.6081], ["Hf", 0.571, 0.1918, 0.5936], ["O", 0.6451, 0.6985, 0.7667], ["Hf", 0.0512, 0.8437, 0.7655], ["N", 0.7411, 0.699, 0.4938], ["O", 0.665, 0.1758, 0.7437], ["Ga", 0.8851, 0.8311, 0.9255], ["N", 0.63, 0.2492, 0.6542], ["N", 0.379, 0.9402, 0.8785], ["N", 0.0502, 0.5268, 0.6902], ["O", 0.5526, 0.6817, 0.6608], ["O", 0.0938, 0.1925, 0.866], ["N", 0.1792, 0.2268, 0.5782], ["O", 0.8449, 0.6892, 0.7185], ["O", 0.1929, 0.5374, 0.9625], ["N", 0.3953, 0.842, 0.4547], ["Hf", 0.9308, 0.1246, 0.8733], ["Ga", 0.7953, 0.2754, 0.6294], ["Hf", 0.2323, 0.7108, 0.7124], ["O", 0.1211, 0.8885, 0.8209], ["O", 0.9598, 0.502, 0.7771], ["O", 0.7195, 0.6712, 0.5851], ["O", 0.0603, 0.9833, 0.5847], ["O", 0.7043, 0.5452, 0.9516], ["N", 0.3747, 0.3802, 0.9739], ["Ga", 0.8727, 0.5961, 0.873], ["N", 0.8455, 0.4046, 0.4718], ["O", 0.424, 0.3468, 0.4563], ["Ga", 0.1785, 0.1951, 0.9231], ["O", 0.5447, 0.4656, 0.7015], ["N", 0.7034, 0.9263, 0.8074], ["Ga", 0.8117, 0.8463, 0.843], ["O", 0.8093, 0.237, 0.9023], ["O", 0.9164, 0.9408, 0.747], ["Ga", 0.429, 0.3535, 0.9174], ["O", 0.627, 0.2957, 0.8142], ["N", 0.5818, 0.4812, 0.494], ["O", 0.1514, 0.0965, 0.6614], ["O", 0.4243, 0.7384, 0.7235], ["Ga", 0.4293, 0.1065, 0.8917], ["O", 0.5244, 0.0076, 0.486], ["N", 0.746, 0.5376, 0.8407], ["O", 0.0176, 0.7314, 0.9436], ["N", 0.1945, 0.3772, 0.7918], ["O", 0.1215, 0.4695, 0.5974], ["Ga", 0.8094, 0.5447, 0.6076], ["O", 0.1463, 0.7223, 0.5777]]}, "structure_after_r2scan": {"lattice_angstrom": [[11.229, 0.0, 0.0], [0.0, 11.229, 0.0], [0.0, 0.0, 31.577]], "sites_fractional": [["Ge", 0.9483, 0.9869, 0.451], ["Ge", 0.2737, 0.2671, 0.4429], ["Ge", 0.9921, 0.4776, 0.4564], ["Ge", 0.2476, 0.775, 0.4424], ["Ge", 0.4758, 0.9668, 0.4346], ["Ge", 0.7558, 0.2875, 0.439], ["Ge", 0.4985, 0.4867, 0.4423], ["Ge", 0.7577, 0.7871, 0.4484], ["Ge", 0.3665, 0.1201, 0.3974], ["Ge", 0.3586, 0.6201, 0.4031], ["Ge", 0.8741, 0.138, 0.4016], ["Ge", 0.8866, 0.6374, 0.4074], ["Si", 0.1249, 0.3794, 0.4031], ["Si", 0.1021, 0.8849, 0.4013], ["Si", 0.625, 0.3887, 0.3921], ["Si", 0.6272, 0.8711, 0.3957], ["Si", 0.2389, 0.9967, 0.3559], ["Si", 0.2443, 0.4961, 0.3563], ["Si", 0.7516, 0.0024, 0.3564], ["Si", 0.7602, 0.5114, 0.3565], ["Ge", 0.0068, 0.2535, 0.3564], ["Ge", 0.0024, 0.7493, 0.3555], ["Ge", 0.5, 0.2487, 0.3547], ["Ge", 0.4954, 0.7434, 0.3564], ["Ge", 0.1264, 0.1236, 0.3112], ["Ge", 0.3736, 0.3764, 0.3112], ["Ge", 0.1264, 0.6236, 0.3112], ["Ge", 0.3736, 0.8764, 0.3112], ["Ge", 0.6264, 0.1236, 0.3112], ["Ge", 0.8736, 0.3764, 0.3112], ["Ge", 0.6264, 0.6236, 0.3112], ["Ge", 0.8736, 0.8764, 0.3112], ["Ge", 0.0014, 0.9986, 0.2657], ["Ge", 0.2486, 0.2514, 0.2657], ["Ge", 0.0014, 0.4986, 0.2657], ["Ge", 0.2486, 0.7514, 0.2657], ["Ge", 0.5014, 0.9986, 0.2657], ["Ge", 0.7486, 0.2514, 0.2657], ["Ge", 0.5014, 0.4986, 0.2657], ["Ge", 0.7486, 0.7514, 0.2657], ["Ge", 0.3736, 0.1236, 0.2213], ["Ge", 0.3736, 0.6236, 0.2213], ["Ge", 0.8736, 0.1236, 0.2213], ["Ge", 0.8736, 0.6236, 0.2213], ["Si", 0.1264, 0.3764, 0.2213], ["Si", 0.1264, 0.8764, 0.2213], ["Si", 0.6264, 0.3764, 0.2213], ["Si", 0.6264, 0.8764, 0.2213], ["Si", 0.2486, 0.9986, 0.1778], ["Si", 0.2486, 0.4986, 0.1778], ["Si", 0.7486, 0.9986, 0.1778], ["Si", 0.7486, 0.4986, 0.1778], ["Ge", 0.0014, 0.2514, 0.1778], ["Ge", 0.0014, 0.7514, 0.1778], ["Ge", 0.5014, 0.2514, 0.1778], ["Ge", 0.5014, 0.7514, 0.1778], ["Ge", 0.1264, 0.1236, 0.1334], ["Ge", 0.3736, 0.3764, 0.1334], ["Ge", 0.1264, 0.6236, 0.1334], ["Ge", 0.3736, 0.8764, 0.1334], ["Ge", 0.6264, 0.1236, 0.1334], ["Ge", 0.8736, 0.3764, 0.1334], ["Ge", 0.6264, 0.6236, 0.1334], ["Ge", 0.8736, 0.8764, 0.1334], ["Ge", 0.0013, 0.9997, 0.0878], ["Ge", 0.2505, 0.2475, 0.0888], ["Ge", 0.0006, 0.5013, 0.0878], ["Ge", 0.2488, 0.7506, 0.0867], ["Ge", 0.5025, 0.9996, 0.0873], ["Ge", 0.7455, 0.2532, 0.0872], ["Ge", 0.501, 0.5002, 0.0871], ["Ge", 0.748, 0.7494, 0.0866], ["Ge", 0.3721, 0.1218, 0.0427], ["Ge", 0.3734, 0.6217, 0.0416], ["Ge", 0.8679, 0.1208, 0.0438], ["Ge", 0.8707, 0.6189, 0.0407], ["Si", 0.1342, 0.3799, 0.0465], ["Si", 0.1307, 0.8834, 0.0424], ["Si", 0.6229, 0.3771, 0.0413], ["Si", 0.628, 0.8789, 0.0422], ["Si", 0.2655, 0.9891, 0.9973], ["Si", 0.2719, 0.4732, 0.9998], ["Si", 0.769, 0.9799, 0.9988], ["Si", 0.7555, 0.4842, 0.9963], ["Ge", 0.9938, 0.2639, 0.0066], ["Ge", 0.985, 0.7713, 0.0025], ["Ge", 0.4795, 0.2649, 0.9981], ["Ge", 0.4801, 0.7739, 0.9997], ["Hf", 0.1165, 0.5972, 0.9125], ["Ga", 0.2474, 0.2061, 0.6313], ["Ga", 0.1165, 0.3227, 0.5263], ["O", 0.2395, 0.7327, 0.9017], ["Ga", 0.3661, 0.976, 0.6411], ["N", 0.5168, 0.2155, 0.9415], ["O", 0.8967, 0.1519, 0.6179], ["O", 0.8544, 0.3742, 0.9858], ["Hf", 0.4559, 0.6598, 0.7874], ["O", 0.9344, 0.9184, 0.6582], ["Hf", 0.7848, 0.5847, 0.7811], ["N", 0.874, 0.8807, 0.983], ["Hf", 0.6027, 0.0878, 0.6919], ["O", 0.6581, 0.9119, 0.7064], ["O", 0.9316, 0.6425, 0.6195], ["N", 0.2489, 0.8581, 0.6466], ["O", 0.2269, 0.1298, 0.749], ["Hf", 0.6108, 0.6373, 0.9049], ["O", 0.1193, 0.6739, 0.7639], ["Ga", 0.3105, 0.3869, 0.7567], ["O", 0.1666, 0.4646, 0.8722], ["O", 0.9883, 0.2632, 0.7162], ["N", 0.3899, 0.1239, 0.6119], ["N", 0.7966, 0.4298, 0.6533], ["O", 0.0669, 0.782, 0.6953], ["Hf", 0.6655, 0.1165, 0.8088], ["N", 0.6906, 0.2202, 0.4889], ["O", 0.39, 0.8466, 0.7985], ["O", 0.2197, 0.3195, 0.6738], ["Ga", 0.9573, 0.6677, 0.678], ["O", 0.519, 0.4673, 0.8911], ["O", 0.9648, 0.2357, 0.5353], ["O", 0.9015, 0.9461, 0.8822], ["Ga", 0.7947, 0.7641, 0.544], ["Ga", 0.621, 0.4192, 0.6556], ["O", 0.5607, 0.8144, 0.5479], ["N", 0.0317, 0.2458, 0.9503], ["O", 0.5196, 0.4887, 0.7944], ["O", 0.6226, 0.0611, 0.5547], ["O", 0.677, 0.0362, 0.6336], ["Hf", 0.312, 0.1416, 0.5438], ["Hf", 0.2574, 0.8123, 0.8439], ["O", 0.9445, 0.4969, 0.9138], ["Ga", 0.6207, 0.9241, 0.5873], ["O", 0.489, 0.0442, 0.7923], ["O", 0.2157, 0.8813, 0.7417], ["O", 0.2156, 0.0597, 0.9559], ["Hf", 0.3455, 0.0046, 0.7533], ["O", 0.9582, 0.7465, 0.5343], ["N", 0.7983, 0.9381, 0.4733], ["O", 0.7153, 0.0367, 0.9562], ["Hf", 0.0962, 0.8609, 0.5376], ["N", 0.2249, 0.225, 0.4948], ["O", 0.5031, 0.8688, 0.6255], ["Hf", 0.5237, 0.9094, 0.8376], ["O", 0.2167, 0.7645, 0.4992], ["Ga", 0.9098, 0.3469, 0.93], ["O", 0.0223, 0.6387, 0.8553], ["N", 0.7796, 0.7375, 0.8926], ["Hf", 0.5374, 0.6661, 0.5983], ["Ga", 0.2664, 0.7168, 0.6139], ["Ga", 0.1321, 0.1958, 0.709], ["N", 0.3119, 0.2435, 0.8902], ["Hf", 0.116, 0.5448, 0.8089], ["N", 0.5074, 0.7317, 0.9429], ["O", 0.2919, 0.9618, 0.5421], ["Ga", 0.7361, 0.532, 0.4983], ["N", 0.2846, 0.5997, 0.6577], ["Ga", 0.6083, 0.4356, 0.8428], ["Ga", 0.0255, 0.1416, 0.5798], ["N", 0.4395, 0.0004, 0.6969], ["O", 0.8443, 0.4909, 0.5523], ["Hf", 0.3981, 0.8335, 0.5209], ["Ga", 0.2041, 0.3118, 0.8483], ["Ga", 0.6774, 0.049, 0.4964], ["O", 0.2879, 0.6466, 0.8192], ["O", 0.8746, 0.7496, 0.7997], ["O", 0.8393, 0.1387, 0.8219], ["O", 0.3343, 0.5476, 0.7409], ["O", 0.0433, 0.9806, 0.4955], ["Ga", 0.8407, 0.9919, 0.6224], ["Ga", 0.4302, 0.5785, 0.6885], ["Hf", 0.5858, 0.35, 0.7532], ["Ga", 0.5454, 0.3132, 0.4997], ["N", 0.5846, 0.0795, 0.8697], ["O", 0.7186, 0.2867, 0.5746], ["Ga", 0.163, 0.4741, 0.6542], ["Hf", 0.03, 0.5805, 0.5626], ["O", 0.3776, 0.6998, 0.5694], ["Ga", 0.3707, 0.8272, 0.9262], ["Ga", 0.0946, 0.9307, 0.649], ["O", 0.4619, 0.2502, 0.5444], ["Ga", 0.519, 0.8318, 0.6872], ["N", 0.0725, 0.4792, 0.5077], ["O", 0.7484, 0.4381, 0.7456], ["O", 0.4256, 0.2844, 0.7443], ["N", 0.3603, 0.8803, 0.9824], ["O", 0.527, 0.7219, 0.8493], ["Ga", 0.8214, 0.3133, 0.5277], ["Hf", 0.9221, 0.4201, 0.7181], ["Ga", 0.6576, 0.1468, 0.9194], ["O", 0.7836, 0.8982, 0.578], ["Hf", 0.7635, 0.8391, 0.7504], ["O", 0.546, 0.4928, 0.6107], ["Hf", 0.5673, 0.1885, 0.5935], ["O", 0.637, 0.6955, 0.7686], ["Hf", 0.045, 0.8413, 0.7656], ["N", 0.7339, 0.6957, 0.4946], ["O", 0.6554, 0.1743, 0.7443], ["Ga", 0.8798, 0.8305, 0.9273], ["N", 0.6246, 0.247, 0.6548], ["N", 0.3723, 0.9385, 0.8802], ["N", 0.044, 0.5252, 0.6916], ["O", 0.5469, 0.6798, 0.6625], ["O", 0.086, 0.1937, 0.8681], ["N", 0.1735, 0.222, 0.5773], ["O", 0.8383, 0.6873, 0.7202], ["O", 0.1894, 0.5365, 0.9643], ["N", 0.3908, 0.8426, 0.4555], ["Hf", 0.924, 0.1223, 0.8727], ["Ga", 0.7898, 0.2735, 0.6295], ["Hf", 0.2265, 0.7113, 0.7125], ["O", 0.1143, 0.8855, 0.8216], ["O", 0.9538, 0.5009, 0.7782], ["O", 0.7123, 0.6665, 0.5861], ["O", 0.0552, 0.9786, 0.5857], ["O", 0.701, 0.5417, 0.9532], ["N", 0.3711, 0.3787, 0.9765], ["Ga", 0.8666, 0.5946, 0.8753], ["N", 0.8403, 0.4037, 0.4722], ["O", 0.4186, 0.3446, 0.4567], ["Ga", 0.1726, 0.1927, 0.9251], ["O", 0.5383, 0.4634, 0.7028], ["N", 0.6966, 0.9229, 0.8094], ["Ga", 0.8054, 0.8424, 0.8445], ["O", 0.8075, 0.2313, 0.9047], ["O", 0.9079, 0.9377, 0.7493], ["Ga", 0.4232, 0.3517, 0.9195], ["O", 0.6195, 0.2926, 0.8157], ["N", 0.577, 0.4777, 0.4944], ["O", 0.1487, 0.0938, 0.6618], ["O", 0.4169, 0.7407, 0.7244], ["Ga", 0.4233, 0.1044, 0.8928], ["O", 0.5169, 0.0099, 0.4877], ["N", 0.7402, 0.5355, 0.8427], ["O", 0.0116, 0.7289, 0.9458], ["N", 0.1916, 0.3796, 0.7948], ["O", 0.1129, 0.4678, 0.5987], ["Ga", 0.8049, 0.542, 0.6084], ["O", 0.1392, 0.7185, 0.5784]]}, "definitions": "The barrier for holes is the channel's valence edge less the insulator's, and that for electrons is the insulator's conduction edge less the channel's. By our own rule, the glass's valence edge passes over one filled level for every 20 anions, which in oxides usually puts it 0.2 to 0.7 eV under the highest, and with nitrogen can put it further. Its conduction edge passes over up to as many empty levels that are spread over fewer than ten atoms.", "run_times": ["r²SCAN and HSE06 on the channel's crystal in our DFT code (8 atoms): 227 s on 16 vCPUs (AMD EPYC).", "melt, quench and vibrations of the glass with PET-MAD, 6 runs (119 atoms): 1,330 to 1,937 s each on 4 vCPUs (AMD EPYC, Intel Xeon).", "r²SCAN relaxation of the glass in our DFT code, 6 runs (119 atoms): 323 to 1,341 s each on 16 vCPUs (Intel Xeon).", "levels of the glass in our DFT code, once with HSE06 and twice with dielectric-dependent PBE0, 6 runs (119 atoms): 588 to 1,391 s each on 16 vCPUs (AMD EPYC, Intel Xeon).", "melt and quench of the insulator on the channel with PET-MAD, 10 runs (238 atoms): 553 to 1,222 s each on 16 vCPUs (AMD EPYC, Intel Xeon).", "r²SCAN relaxation of the stack in our DFT code, 10 runs (238 atoms): 267 to 1,088 s each on 16 vCPUs (AMD EPYC, Intel Xeon)."]}